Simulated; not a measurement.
{"formula": "Pb4Zr3TiO12", "space_group": "P1", "property": "point defect", "of": {"defect": "Ti on Zr's site", "site": ["Zr", "1a", 0.1369, 0.6946, 0.3721]}, "method": {"name": "HSE06 supercell at one k-point, with the atoms held where r²SCAN left them after a search in PBEsol, and corrected for its size", "program": "VASP 6.6.1, with our DFT code for the band gap and the permittivities, and pydefect 0.10.1 for the correction", "known_error": "This sort of defect wasn't checked systematically, but donors' levels deeper than 0.1 eV were 0.3 eV from measured ones on average, and anion vacancies' 0.5 eV; it binds localised holes less deeply than our study in r²SCAN, by up to 2 eV in the widest gaps."}, "notes": ["Each charge's spin was chosen at a k-point that splits degenerate levels, and in PBEsol unless another came close there, so a higher one may be the true one. An electron that might trap itself beside it wasn't sought. Only the nearest neighbours are listed, so longer bonds may be left out.", "The remaining notes are on the crystal's structure and ground state.", "In a wide-gap oxide of Ti, V, Nb, Ta, Mo or W, the gap in r²SCAN is typically 0 to 15% below the measured edge of absorption, by our tests.", "With spin–orbit coupling a gap in r²SCAN is usually too narrow, so it needn't be nearer the real one than the gap without."], "caution": "Some of these results are doubtful; see the notes after them.", "structure": {"cell": {"a": 5.81, "b": 5.876, "c": 10.075, "alpha": 73.4, "beta": 90.15, "gamma": 60.12}, "sites": [["Pb", "1a", 0, 0, 0], ["Pb", "1a", 0.2376, 0.5019, 0.7444], ["Pb", "1a", 0.4798, 0.0087, 0.476], ["Pb", "1a", 0.7277, 0.5178, 0.2364], ["Zr", "1a", 0.1369, 0.6946, 0.3721], ["Zr", "1a", 0.6442, 0.6903, 0.8777], ["Zr", "1a", 0.892, 0.1885, 0.6255], ["Ti", "1a", 0.3901, 0.1994, 0.1219], ["O", "1a", 0.0122, 0.8871, 0.5159], ["O", "1a", 0.0321, 0.3847, 0.0228], ["O", "1a", 0.0361, 0.3901, 0.4848], ["O", "1a", 0.2971, 0.8864, 0.7402], ["O", "1a", 0.3059, 0.9024, 0.2602], ["O", "1a", 0.3111, 0.3876, 0.2541], ["O", "1a", 0.5038, 0.9061, 0.0148], ["O", "1a", 0.5144, 0.39, 0.5116], ["O", "1a", 0.5263, 0.3901, -0.0004], ["O", "1a", 0.7748, 0.9036, 0.2382], ["O", "1a", 0.8227, 0.8853, 0.7706], ["O", "1a", 0.82, 0.3858, 0.7708]], "relaxed_in": "r²SCAN", "starting_structure": "a calculated one from the Materials Project"}, "values": {"host_band_gap_eV": 3.97, "stable_charges": null, "transition_levels": [{"charges": "+1/0", "above_valence_band_eV": null, "below_conduction_band_eV": null}, {"charges": "0/-2", "above_valence_band_eV": 3.58, "below_conduction_band_eV": 0.39}]}, "ground_state": {"method": "r²SCAN", "program": "our DFT code", "energy_above_hull_meV_per_atom": 35, "magnetic_order": "none"}, "notes_on_the_results": {"notes": ["Charges from +2 to −2 were calculated, in a supercell of 60 atoms whose images lie 10.1 Å apart. There, at one mean-value k-point, away from Γ, VASP relaxed 19 defect structures with PBEsol, and then, with r²SCAN, the best at each charge that the defect held. A relaxation stops, often at its first step in the second functional, once it is predicted to gain under 4 meV more in the first or 8 meV in the second, and that gain is counted. One that runs out of steps may have up to 50 meV left. The size correction (after Kumagai and Oba) uses a static permittivity of 36 to 136 by axis. Of three sites it is on the one that is lowest at a charge of 0, by 0.04 and 0.13 eV in PBEsol. Its other charges were started only there, and on another site its levels may differ.", "VASP then ran HSE06 on five of the defect's structures and on the perfect cell, with the atoms held. Those are the states that were stable in r²SCAN or might become so, with any other spin that lay lowest in PBEsol but that neither of the two could hold, and the hybrid hasn't tested any other charge. The valence-band top is the perfect cell's highest level, moved by r²SCAN's step from its k-point to the true top, and the gap of 4.0 eV is HSE06's by our DFT code. These values leave out spin–orbit coupling, which narrows the ground state's gap by 0.10 eV.", "As the Fermi level rises through the gap, the defect's charge seems to go from +1 to 0, then −2. (+1/0) isn't settled, and came out 0.08 eV above the valence-band top and 3.89 eV below the conduction-band bottom. (0/−2) lies 3.58 eV above the valence-band top and 0.39 eV below the conduction-band bottom. It takes more than one electron at once (negative U), and there the charge −1 lies 0.14 eV higher.", "Counting from the valence-band top, the study from r²SCAN's energies, in the same gap, has (+1/0) at 0.28 eV; (0/−1) at 3.48 eV; (−1/−2) at 3.60 eV. That study's energy at a charge of +1 isn't plain r²SCAN's, whose self-interaction tends to spread a carrier. The trapped hole's energy is taken from its orbital, as calculated in the same structure without that carrier. Not all of that study's levels are settled.", "At a charge of 0, it has 6 O at 1.83 to 2.35 Å, where Zr had 6 O at 2.01 to 2.26 Å. At a charge of +1, with one unpaired electron and 63% of the atoms' spin on one Pb and two O, it has 6 O at 1.82 to 2.39 Å, where Zr had 6 O at 2.01 to 2.26 Å. At a charge of −2, with two unpaired electrons and 76% of the atoms' spin on two Ti, it has 6 O at 1.94 to 2.13 Å, where Zr had 6 O at 2.01 to 2.26 Å.", "At a charge of −2, HSE06 leaves a force of 1.2 eV/Å, net of any in the perfect cell, on an atom, so that state might gain up to some tenths of an eV by relaxing.", "At a charge of +2 at least one starting structure didn't settle, or rearranged the whole cell, and is left out. Where Ti has a partly filled d or f shell, its levels are less sure, since its structures and spins come from semilocal functionals, and a hybrid too can misplace such a shell.", "These further numbers aren't settled. In r²SCAN, a state at a charge of +2 lies 0.35 eV below the two that cross at (+1/0). That study leaves it out, since it can't put a further, loosely held hole on the same footing as the trapped first one, and the hybrid hasn't tested that charge. That leaves the list of stable charges and the level (+1/0) unsettled.", "In the study in r²SCAN, the last hole at a charge of +1 is bound hardly more deeply, if at all, than one that traps itself in the perfect crystal, which gains perhaps 0.26 eV with its self-interaction avoided. So it may belong or pass to the host, and that charge may not be stable. In the study in r²SCAN, the last electron at a charge of −2 is bound hardly more deeply, if at all, than one that traps itself in the perfect crystal, which gains 0.60 eV with its self-interaction avoided. So it may belong or pass to the host, and that charge may not be stable. In such a compound of Pb and Ti, HSE06's gap may be too wide as well as too narrow, and the levels' depths err with it.", "Another form of this crystal is 4 meV per atom lower, so this one may be unstable to a distortion that this supercell can't hold."]}, "run_times": {"this_property": ["Our DFT code, r²SCAN single point (20 atoms, 32 k-points): 38 s on 4 vCPUs (Intel Xeon).", "Our DFT code, HSE06 single point with band energies (20 atoms, 24 k-points, bands at 3 k-points): 2.1 min on 16 vCPUs (AMD EPYC).", "Our DFT code, r²SCAN single point with band energies (20 atoms, 75 k-points, bands at 4 k-points): 14 s on 16 vCPUs (AMD EPYC).", "Our DFT code, r²SCAN DFPT Γ-point phonons, permittivity and Born charges with their ground state (20 atoms, 32 k-points, further k-points of its own for the field's response): 1.8 min on 16 vCPUs (AMD EPYC).", "Our DFT code, r²SCAN DFPT Γ-point phonons with their ground state (20 atoms, 140 k-points): 4.0 min on 16 vCPUs (AMD EPYC).", "pydefect, finite-size charge corrections, 29 runs: 1 to 4 s each on 4 vCPUs (AMD EPYC), summing to 67 s.", "Its runs, timed or not, include those on the perfect crystal, and the semilocal search for the defect's structures."]}}